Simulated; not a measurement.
{"formula": "Na5Li3Ti5O14", "space_group": "P1", "property": "orbital make-up of the electronic states", "method": {"name": "r²SCAN, with Löwdin's projections of the states", "program": "our DFT code", "known_error": "In our tests on 61 crystals, our DFT code and VASP agreed within 0.05 eV on a centre and 1 point on a share nine times in ten, but another choice of orbitals often changes a share by 10 to 60% of itself, and typically moves a centre by 0.1 eV, or by 0.3 for an early metal's d and 0.7 for a metal's p."}, "notes": ["Our DFT code projects the states on free atoms' orbitals, made orthogonal by Löwdin's method, and our own script averages over energy, so counts and shares are approximate.", "A shell's centre is the mean energy of the middle 80% of its filled states, over all its element's atoms, and its marks are the means around their 10% and 90% points. Its count includes its share of the bonds, so a formally empty shell has one too.", "What a shell has below the lowest energy that is counted, as in the 2s bands of N, O and F, is left out, so its count can be short.", "Energies are from the valence-band top, and states are counted down to −12 eV. A shell may have gaps between its marks, so its centre is a mean and needn't be a level. Weight in a distant band can pull a mark far out, and the centre too.", "The shares of the highest filled and the lowest empty state are means over any states that are degenerate with them. Those within 0.3 eV can differ, since a flatter band nearby can outweigh that state.", "The rest of the states lies in shells that aren't named, such as most elements' outer s, or in no orbital, as between the atoms. Most metals' empty p shells aren't projected on, so their neighbours' counts and shares take in part of that weight.", "The remaining notes are on the crystal's structure and ground state.", "In a wide-gap oxide of Ti, V, Nb, Ta, Mo or W, the gap in r²SCAN is typically 0 to 15% below the measured edge of absorption, by our tests."], "caution": "The crystal's structure or ground state is in some doubt; see the notes after the results.", "structure": {"cell": {"a": 5.177, "b": 6.967, "c": 8.153, "alpha": 90.22, "beta": 101.2, "gamma": 97.33}, "sites": [["Na", "1a", 0, 0, 0], ["Na", "1a", 0.1336, 0.3091, 0.3158], ["Na", "1a", 0.3977, 0.8459, 0.849], ["Na", "1a", 0.5607, 0.1368, 0.144], ["Na", "1a", 0.8429, 0.7109, 0.7136], ["Li", "1a", 0.0542, 0.1527, 0.6438], ["Li", "1a", 0.3434, 0.7119, 0.2153], ["Li", "1a", 0.6619, 0.4691, 0.4171], ["Ti", "1a", 0.1866, 0.4259, 0.9309], ["Ti", "1a", 0.498, 0.9894, 0.4971], ["Ti", "1a", 0.6134, 0.282, 0.7692], ["Ti", "1a", 0.7632, 0.5798, 0.0864], ["Ti", "1a", 0.9371, 0.8595, 0.3701], ["O", "1a", 0.0847, 0.6738, 0.9819], ["O", "1a", 0.1682, 0.8833, 0.5768], ["O", "1a", 0.2385, 0.9821, 0.2843], ["O", "1a", 0.32, 0.1796, 0.8792], ["O", "1a", 0.4319, 0.2691, 0.5539], ["O", "1a", 0.4558, 0.4499, 0.1598], ["O", "1a", 0.5269, 0.5366, 0.8549], ["O", "1a", 0.6121, 0.7512, 0.4552], ["O", "1a", 0.6929, 0.8286, 0.1226], ["O", "1a", 0.7036, 0.0262, 0.7308], ["O", "1a", 0.796, 0.1014, 0.4036], ["O", "1a", 0.8921, 0.3121, 0.0257], ["O", "1a", 0.9479, 0.4033, 0.7208], ["O", "1a", 0.9719, 0.5952, 0.3061]], "relaxed_in": "r²SCAN", "starting_structure": "a calculated one from the Materials Project"}, "values": {"filled_shells": {"Ti 3d": {"electrons_per_atom": 2.0, "centre_eV": -2.75, "lower_mark_eV": -3.7, "upper_mark_eV": -1.3}, "O 2p": {"electrons_per_atom": 5.0, "centre_eV": -1.82, "lower_mark_eV": -3.4, "upper_mark_eV": -0.3}}, "shares_within_0.3_eV_of_the_valence_band_top_percent": {"O 2p": 97, "Ti 3d": 1, "the rest": 2}, "shares_within_0.3_eV_of_the_conduction_band_bottom_percent": {"Ti 3d": 83, "O 2p": 14, "the rest": 3}, "shares_of_the_highest_filled_state_percent": {"O 2p": 98, "Ti 3d": 1, "the rest": 2}, "shares_of_the_lowest_empty_state_percent": {"Ti 3d": 79, "O 2p": 17, "the rest": 4}}, "ground_state": {"method": "r²SCAN", "program": "our DFT code", "energy_above_hull_meV_per_atom": 17, "magnetic_order": "none"}, "notes_on_the_results": {"notes": ["The remaining notes are on the crystal's structure and ground state.", "Learned potentials relaxed some other structures of this formula and put them higher, and DFT didn't calculate them, so one may still be lower."]}, "run_times": {"this_property": ["Our DFT code, r²SCAN single point with density of states (27 atoms, 80 k-points, 616-point k-mesh for the density of states): 3.6 min on 16 vCPUs (Intel Xeon)."]}}